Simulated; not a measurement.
{"formula": "CuTaF6", "space_group": "R-3", "property": "lattice thermal conductivity", "of": {"temperature_K": 600}, "method": {"name": "the phonons' Boltzmann equation with three-phonon, four-phonon and isotope scattering, and wave-like tunnelling between branches, on forces from r²SCAN", "program": "The DFT code, phono3py 4.13 and FourPhonon 1.3, with our own scripts for the force constants", "known_error": "In our tests near 300 K, some in PBEsol, crystals that were too anharmonic for this method or had imaginary modes came out at 0.3 to 4 times the measured value."}, "notes": ["The crystal is taken as perfectly ordered, and any mixing of its elements on one kind of site, as in a solid solution, would usually lower the conductivity, and greatly if their masses differ widely.", "Wavevectors q are in the reciprocal axes of the conventional cell.", "The values leave out spin–orbit coupling.", "The remaining notes are on the crystal's structure and ground state.", "r²SCAN puts Cu's and Ag's filled d levels too high, so such a compound's gap is typically 1 to 2 eV too narrow, and can close."], "caution": "Some of these results are doubtful; see the notes after them.", "structure": {"cell": {"a": 5.181, "c": 14.445}, "sites": [["Cu", "3a", 0, 0, 0], ["Ta", "3b", 0, 0, 0.5], ["F", "18f", 0.0219, 0.3772, 0.2438]], "relaxed_in": "r²SCAN", "starting_structure": "a calculated one from the Alexandria database"}, "values": {"conductivity_W_per_m_K": null}, "ground_state": {"method": "r²SCAN", "program": "dft", "energy_above_hull_meV_per_atom": 55, "magnetic_order": "none"}, "notes_on_the_results": {"notes": ["The conductivity isn't settled, since at 600 K the calculated widths of its phonons are on average 40.3% of their frequencies, counting none as over 100%, and we trust this perturbation theory only up to 8%. Without four-phonon scattering, whose calculated rates are unsure once they are so high, the mean width would be 19.0%. The fitted force constants give no imaginary phonon.", "The solution itself came to 0.71 W/(m K), as a mean over directions. That and the figures below may be far off, and count as no values. In our tests, crystals that were too anharmonic mostly came out at 0.4 to 0.9 times their measured conductivities, but CuI at 4 times. The force constants were fitted to the forces in 170 randomly displaced supercells, with Born charges found by perturbation theory with r²SCAN.", "By direction, the solution came to 0.69 W/(m K) in the plane of a and b, and 0.74 along c.", "The heat capacity is 2.82 MJ/(m³ K). In displacements as large as classical thermal motion's, the cubic forces are 30% of the harmonic ones. The strongest bonds set that figure, which says little of a loosely held atom. Over all the modes, most of which carry little heat, the phonons' widths are on average 40.3% of their frequencies, and would be 19.0% without four-phonon scattering. Four-phonon collisions make 51% of the scattering of those that carry the heat.", "Half of the heat is carried by phonons below 36 cm⁻¹, and nine tenths below 527, in a spectrum that reaches 642 and whose widest gap runs from 283 to 523. Half is carried by free paths of over 0.66 nm, in modes that hold 3.0% of the heat capacity. Half is carried by phonons that are faster than 1.4 km/s, and half by those that live longer than 0.47 ps. These medians follow whichever modes still carry the heat, so more scattering can raise them.", "By frequency, in steps of 100 cm⁻¹ from zero, the shares of the heat are 74, 9, 7, 0, 0 and 8%, with 2% above 600. By branch, counted from the lowest at each wavevector, the first 6 carry 26, 24, 20, 1, 1 and 3%, and the other 18 together 25%.", "These are the 8 modes with the largest shares of the heat on this mesh of 1,089 wavevectors, each with its number of equivalent wavevectors, its frequency, speed and lifetime, and their joint share: branch 1 at q = (1/11, 0, 0), ×6, 9 cm⁻¹, 1.8 km/s, 6.8 ps, 4.6%; branch 3 at q = (1/11, 0, 0), ×6, 15 cm⁻¹, 2.4 km/s, 2.4 ps, 3.0%; branch 2 at q = (1/11, 0, 0), ×6, 10 cm⁻¹, 2.0 km/s, 3.5 ps, 2.8%; branch 2 at q = (0, 1/11, 1/3), ×6, 13 cm⁻¹, 1.6 km/s, 3.0 ps, 1.7%; branch 3 at q = (0, 0, 1/3), ×2, 21 cm⁻¹, 2.7 km/s, 2.1 ps, 1.5%; branch 3 at q = (1/11, 0, 1/3), ×6, 26 cm⁻¹, 2.4 km/s, 1.1 ps, 1.4%; branch 3 at q = (0, 1/11, 1/3), ×6, 28 cm⁻¹, 2.5 km/s, 0.79 ps, 1.1%; branch 1 at q = (1/11, 0, 1/3), ×6, 11 cm⁻¹, 1.1 km/s, 4.2 ps, 1.0%. The modes nearest Γ also stand for the longer waves that the mesh misses, so their shares, and those of the lowest frequencies, depend on the mesh. The four-phonon rates are sampled at random, so the lifetime and share of a mode that is scattered mostly that way can be far off.", "It would be 37% higher without four-phonon scattering, the same with one isotope of each element, and the same by relaxation times. Tunnelling between modes gives 78% of it, or 0.55 W/(m K), which is left out of the shares of the heat above. In grains of 100 nm, whose walls scatter every phonon, it is 0.70 W/(m K), or 99% as much. That includes 0.55 W/(m K) of tunnelling, which was calculated again with the walls' scattering added to the modes' widths. Of the heat in those grains, tunnelling aside, half is carried below 37 cm⁻¹ and nine tenths below 529, and the lowest three branches carry 70%. With tunnelling, the conductivity within such a grain is 0.68 W/(m K) along a, 0.68 along b and 0.74 along c. Tunnelling isn't calculated again for the mean values without four-phonon scattering and with one isotope of each element, but is held at 0.55 W/(m K).", "By the fitted force constants, the lowest optical mode at Γ is 85 cm⁻¹, with 100% of its kinetic energy on F; and the lowest mode of the waves that double the cell, at q = (0, 1/2, 1), is 32 cm⁻¹, with 50% of its kinetic energy on Ta, 27% on Cu and 23% on F. Under 40 cm⁻¹ the fit can be off by tens of cm⁻¹, and can hide a weak instability. A mode can be low because its atoms are heavy, so these shares needn't show which atom is held most loosely.", "At 600 K its phonons are strongly damped. Heat then also shifts their frequencies, which is left out, and can change the value by a third or more.", "A separate calculation of its harmonic spectrum, by frozen waves, found no imaginary mode at its own wavevectors."]}, "run_times": {"this_property": ["Drawing of randomly displaced supercells: 2 s on 4 vCPUs (AMD EPYC).", "r²SCAN single point, 160 runs: from 11 s (24 atoms, 18 k-points) to 32 s (40 atoms, 12 k-points) on 4 vCPUs (AMD EPYC), summing to 60 min.", "r²SCAN single point, 14 runs: from 8 s (40 atoms, 16 k-points) to 18 s (40 atoms, 3×3×3 k-mesh) on 16 vCPUs (AMD EPYC), summing to 2.7 min.", "r²SCAN DFPT permittivity and Born charges with their ground state (8 atoms, 6×6×6 k-mesh, further k-points of its own for the field's response): 13 s on 16 vCPUs (AMD EPYC).", "phono3py and FourPhonon, phonon Boltzmann transport with three-phonon scattering and randomly sampled four-phonon processes, after a fit of force constants to given forces (8 atoms, 1,089 three-phonon q-points): 3.9 min on 16 vCPUs (AMD EPYC).", "Together these used 5.8 vCPU-hours."]}}